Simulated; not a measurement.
{"formula": "Ba5OS4", "space_group": "I4", "property": "infrared spectrum", "method": {"name": "r²SCAN+rVV10, from the harmonic vibrations at Γ and the Born charges, with the response to a field in r²SCAN", "program": "dft", "known_error": "In our tests of r²SCAN on 200 measured infrared and Raman lines of 41 crystals, half of the frequencies were within 1.6% and nine in ten within 7%, soft ones worst, but no intensity was compared with a measurement."}, "notes": ["By symmetry, the optical modes are 6B, seen in Raman spectra alone; and 7A + 7E, seen in both Raman and infrared spectra.", "Only a few kinds of bond are examined in naming a mode's motion, so it may also stretch others.", "The lines are at their harmonic, transverse frequencies. Stability away from Γ wasn't calculated. Intensities are areas, averaged over directions and for a mole of the formula as it's written. A relative one has the largest as 100, and is null where symmetry forbids the line. Brackets give the direction of the field that is absorbed. Only the main shares of the kinetic energy are given.", "The remaining notes are on the crystal's structure and ground state.", "The gap in r²SCAN+rVV10 is typically 20 to 30% too narrow, by our tests."], "caution": "Some of these results are doubtful; see the notes after them.", "values": {"infrared_active_lines": 14, "strongest_line_cm-1": 146, "its_intensity_km_per_mol": 1219, "total_intensity_km_per_mol": 4375, "highest_polar_longitudinal_frequency_cm-1": 307, "lines": [{"frequency_cm-1": 51, "symmetry": "B", "relative_intensity": null, "raman_active": true, "kinetic_energy": "Ba 100%"}, {"frequency_cm-1": 65, "symmetry": "E (⊥ c)", "relative_intensity": 50, "raman_active": true, "kinetic_energy": "Ba 79%", "motion": "stretches Ba–O"}, {"frequency_cm-1": 76, "symmetry": "B", "relative_intensity": null, "raman_active": true, "kinetic_energy": "Ba 89%"}, {"frequency_cm-1": 80, "symmetry": "E (⊥ c)", "relative_intensity": 1, "raman_active": true, "kinetic_energy": "Ba 88%"}, {"frequency_cm-1": 82, "symmetry": "A (∥ c)", "relative_intensity": 0, "raman_active": true, "kinetic_energy": "Ba 99%"}, {"frequency_cm-1": 91, "symmetry": "A (∥ c)", "relative_intensity": 1, "raman_active": true, "kinetic_energy": "Ba 96%"}, {"frequency_cm-1": 105, "symmetry": "E (⊥ c)", "relative_intensity": 9, "raman_active": true, "kinetic_energy": "Ba 93%"}, {"frequency_cm-1": 106, "symmetry": "A (∥ c)", "relative_intensity": 0, "raman_active": true, "kinetic_energy": "Ba 97%"}, {"frequency_cm-1": 116, "symmetry": "B", "relative_intensity": null, "raman_active": true, "kinetic_energy": "Ba 94%"}, {"frequency_cm-1": 146, "symmetry": "E (⊥ c)", "relative_intensity": 100, "raman_active": true, "kinetic_energy": "S 55%, Ba 25%, O 20%"}, {"frequency_cm-1": 160, "symmetry": "A (∥ c)", "relative_intensity": 81, "raman_active": true, "kinetic_energy": "S 79%, Ba 21%"}, {"frequency_cm-1": 162, "symmetry": "A (∥ c)", "relative_intensity": 0, "raman_active": true, "kinetic_energy": "S 99%"}, {"frequency_cm-1": 174, "symmetry": "E (⊥ c)", "relative_intensity": 4, "raman_active": true, "kinetic_energy": "S 85%"}, {"frequency_cm-1": 175, "symmetry": "B", "relative_intensity": null, "raman_active": true, "kinetic_energy": "S 89%"}, {"frequency_cm-1": 180, "symmetry": "E (⊥ c)", "relative_intensity": 56, "raman_active": true, "kinetic_energy": "O 43%, S 42%, Ba 16%", "motion": "stretches Ba–O"}, {"frequency_cm-1": 185, "symmetry": "B", "relative_intensity": null, "raman_active": true, "kinetic_energy": "S 98%"}, {"frequency_cm-1": 208, "symmetry": "B", "relative_intensity": null, "raman_active": true, "kinetic_energy": "S 95%"}, {"frequency_cm-1": 219, "symmetry": "A (∥ c)", "relative_intensity": 17, "raman_active": true, "kinetic_energy": "S 64%, O 33%"}, {"frequency_cm-1": 223, "symmetry": "E (⊥ c)", "relative_intensity": 20, "raman_active": true, "kinetic_energy": "S 78%, O 18%"}, {"frequency_cm-1": 253, "symmetry": "A (∥ c)", "relative_intensity": 18, "raman_active": true, "kinetic_energy": "O 64%, S 34%", "motion": "stretches Ba–O"}]}, "structure": {"cell": {"a": 9.801, "c": 6.342}, "sites": [["Ba", "2a", 0, 0, 0], ["Ba", "8c", 0.0901, 0.2789, 0.4544], ["O", "2a", 0, 0, 0.4013], ["S", "8c", 0.0945, 0.3002, 0.9507]], "relaxed_in": "r²SCAN+rVV10", "starting_structure": "a calculated one from the Alexandria database"}, "ground_state": {"method": "r²SCAN+rVV10", "program": "dft", "energy_above_hull_meV_per_atom": 62, "magnetic_order": "none"}, "notes_on_the_results": {"notes": ["The second strongest line, at 160 cm⁻¹, is 81% as strong as the strongest, so a small error could make them change places.", "The Born charges, as means over directions and each element's atoms, are 2.57 for Ba, −2.68 for O and −2.54 for S."]}, "run_times": {"this_property": ["r²SCAN+rVV10 finite-difference Γ-point phonons with their ground state (10 atoms, 45 k-points): 44 s on 16 vCPUs (AMD EPYC).", "r²SCAN DFPT permittivity and Born charges with their ground state (10 atoms, 45 k-points, further k-points of its own for the field's response): 23 s on 4 vCPUs (Intel Xeon 6975P-C).", "Together these used 13 vCPU-minutes."]}}